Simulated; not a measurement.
{"material": "amorphous Sb₃₄Se₆₆", "nominal_atomic_percent": {"Sb": 34.0, "Se": 66.0}, "how_its_cells_were_made": "A learned potential (a NEP) made 4 melts of about 100 atoms. Molecular dynamics on the forces of r²SCAN+rVV10, by our DFT code at Γ and a low cutoff, cooled them from 1200 to 300 K at 14 K/ps, under 0.3 GPa. The same functional and build, without spin, then relaxed each glass's atoms and volume at 0 K. The load was chosen to bring six trial glasses near their measured densities when a learned potential cooled them. So fast a quench leaves more disorder than a real glass has, and keeps some of its melt's bonds. The composition may really crystallise or unmix.", "cell": "Number 4 of 4. One cell's values scatter about the glass's.", "atoms_in_the_cell": {"Sb": 34, "Se": 66}, "structure": {"method": "A quench on DFT's forces, last relaxed in r²SCAN+rVV10 by our DFT code.", "cubic_cell_side_angstrom": 14.544, "positions_angstrom": {"Sb": [[5.32, 11.18, 9.6], [5.36, 8.56, 3.16], [4.58, 2.52, 11.3], [10.87, 11.91, 4.2], [2.98, 11.85, 1.63], [0.18, 14.11, 3.49], [6.37, 0.56, 8.37], [9.27, 0.4, 1.32], [10.39, 11.12, 8.44], [7.91, 10.72, 13.53], [2.5, 0.26, 9.51], [13.9, 9.92, 6.55], [4.57, 7.48, 9.29], [12.07, 7.54, 9.11], [2.85, 10.89, 5.22], [5.07, 7.84, 12.85], [8.22, 0.86, 4.71], [9.42, 3.57, 8.26], [12.17, 0.41, 8.95], [11.59, 9.84, 12.86], [0.44, 3.84, 9.58], [8.12, 5.77, 4.44], [1.19, 0.89, 12.86], [14.4, 11.94, 11.83], [8.84, 5.05, 0.02], [2.05, 6.74, 2.09], [11.66, 0.56, 13.43], [5.85, 14.1, 0.35], [9.53, 8.26, 1.68], [4.88, 5.43, 5.84], [3.83, 0.55, 4.45], [11.44, 4.57, 11.55], [7.44, 11.01, 6.2], [13.77, 4.02, 14.29]], "Se": [[3.99, 1.38, 7.67], [13.81, 5.94, 6.66], [6.48, 2.51, 3.58], [7.87, 13.33, 13.4], [4.74, 11.68, 3.61], [13.64, 5.26, 2.05], [11.4, 2.79, 0.24], [8.66, 8.29, 4.13], [2.16, 5.1, 8.02], [6.86, 6.81, 6.78], [12.85, 13.15, 5.67], [5.4, 4.4, 12.96], [3.0, 3.03, 3.94], [8.03, 10.58, 1.53], [8.22, 9.73, 8.34], [2.7, 14.49, 2.09], [5.36, 10.52, 12.97], [2.69, 10.97, 9.96], [14.53, 7.71, 5.3], [1.12, 10.94, 3.17], [11.3, 9.62, 6.38], [6.94, 2.5, 10.04], [0.99, 3.08, 5.11], [14.17, 9.5, 12.69], [10.25, 1.7, 3.38], [5.19, 11.99, 7.08], [6.37, 3.24, 5.97], [1.88, 12.55, 8.38], [1.84, 3.58, 11.67], [10.45, 8.97, 10.62], [14.23, 7.38, 1.19], [6.66, 7.48, 10.78], [9.99, 5.42, 2.29], [12.18, 9.9, 3.14], [13.39, 1.33, 11.68], [5.64, 13.62, 10.4], [2.16, 5.53, 14.32], [11.93, 3.02, 8.69], [9.67, 0.06, 9.97], [5.51, 5.86, 3.24], [3.56, 8.35, 5.03], [10.76, 6.34, 13.37], [3.59, 8.65, 1.17], [13.34, 6.35, 11.01], [13.95, 2.11, 3.68], [4.24, 0.52, 13.17], [7.04, 1.82, 0.85], [12.82, 11.23, 1.22], [7.94, 13.42, 3.05], [9.43, 5.39, 10.1], [9.08, 12.92, 6.85], [11.77, 12.22, 11.84], [12.08, 4.93, 5.43], [0.44, 13.04, 14.08], [10.14, 5.62, 6.56], [11.77, 13.22, 2.0], [2.96, 7.96, 11.3], [1.69, 14.16, 5.59], [0.58, 2.0, 0.57], [7.45, 7.27, 0.38], [3.86, 3.92, 0.13], [11.89, 0.64, 6.33], [4.31, 4.84, 8.98], [0.54, 1.5, 8.36], [14.13, 9.19, 8.98], [9.77, 1.49, 11.85]]}}, "density": {"method": "The volume that r²SCAN+rVV10 gave in our DFT code, after its own quench.", "known_error": "It wasn't checked against measurements of glasses with Sb or Te.", "g_per_cm3": 5.05}, "thermal_conductivity": {"method": "Calculated by the harmonic theory of Allen and Feldman, in r²SCAN+rVV10 without spin, by our plane-wave PAW DFT code. That relaxed the cell's atoms again at its volume, to 0.003 eV/Å, and found its force constants by perturbation theory, at 300 eV and Γ. They were interpolated to 4×4×4 wavevectors, with the long-ranged forces of the Born charges. A mode's diffusivity sums its couplings to the others by the heat flux, and we gave that sum's delta function a Gaussian's standard deviation of 0.33 meV, which is four spacings of the lower half of the modes. The modes have Bose–Einstein statistics, and the structure is frozen at every temperature. Anharmonicity, the long free paths of sound waves, any electrons' heat and a film's interfaces are left out.", "known_error": "It usually reads low, and it failed its check on changes. For about 35 chalcogenide glasses and films at room temperature, it gave a median of about 0.75 of the measured value, and 0.6 to 1.15 for eight in ten. Most bulk selenides read about 0.7, as did Ge₂Sb₂Te₅, the best-measured film, while one laboratory's films and two Te-rich glasses mostly read high. It followed the changes among bulk Ge–Ga–Se glasses, but among like tellurides it did worse than assuming none. Other temperatures are unchecked, and many such glasses soften or crystallise below 600 K. Those checks were on cells that learned potentials had cooled, and none has tested cells that DFT cooled.", "at_300_k_w_per_m_k": 0.163, "along_x_y_and_z_at_300_k_w_per_m_k": [0.156, 0.17, 0.164], "by_temperature_w_per_m_k": {"100 K": 0.147, "150 K": 0.156, "200 K": 0.16, "250 K": 0.162, "300 K": 0.163, "400 K": 0.165, "500 K": 0.165, "600 K": 0.165}}, "dielectric_response": {"method": "Perturbation theory in r²SCAN+rVV10 by our DFT code, on one shifted k-point, with the ions' part from the harmonic modes at Γ. One soft mode can dominate that part in a cell.", "known_error": "These weren't checked against measurements, and defect levels in a quenched cell's gap can inflate them. In 99 chalcogenide cells the electronic constant was a median 6% above that of a method in VASP, and the static one 9%. In this cell, the program warned that the k-points may be too few for this response.", "electronic_dielectric_constant": 10.3, "static_dielectric_constant": 26.7, "mean_born_charges_e": {"Sb": 3.06, "Se": -1.58}}, "run_times": ["r²SCAN+rVV10 relaxation, perturbation theory with a field and Allen–Feldman sums in our DFT code (100 atoms): 1,437 s on 16 vCPUs (Intel Xeon)."]}